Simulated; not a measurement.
{"formula": "AcPuZrO6", "space_group": "P-31c", "property": "effective masses", "method": {"name": "r²SCAN without spin–orbit coupling or phonons, as the bare bands' conductivity masses, averaged over each edge's carriers at 300 K", "program": "The DFT code and BoltzTraP2 26.3.1"}, "notes": ["A carrier's mass is the harmonic mean over directions.", "The distance to the next band is the least at one k-point, among the states within 0.1 eV of the edge.", "The masses are averaged over magnetic domains.", "The moments are held in their order, which a real crystal may have lost at 300 K. Another order, even of nearly the same energy, can halve or double a heavy mass.", "Values are capped at 50 mₑ. A heavier mass is only rough, and the interpolation's noise can make it far too light.", "In reality an actinide's 5f bands are much changed by spin–orbit coupling and by correlation, which are left out, so the figures for any edge that is made of them are only a rough guide.", "The remaining notes are on the crystal's structure and ground state.", "A partly filled 5f shell has several states in r²SCAN, and a calculation can end in one that is up to 0.1 eV per atom above the lowest, with another gap and another ranking of the magnetic orders.", "r²SCAN puts the filled 5f levels of plutonium too high and the empty ones too low, so the real gap may be much wider than r²SCAN's, as it was by 1.5 to 2 eV in our tests of three dioxides.", "r²SCAN can choose the wrong magnetic order, or give one to a crystal that really has none."], "caution": "Some of these results are doubtful; see the notes after them.", "structure": {"cell": {"a": 5.683, "c": 10.386}, "sites": [["Ac", "2b", 0, 0, 0], ["Pu", "2c", "1/3", "2/3", 0.25], ["Zr", "2d", "2/3", "1/3", 0.25], ["O", "12i", 0.004, 0.3698, 0.6426]], "relaxed_in": "r²SCAN", "starting_structure": "a calculated one from the Alexandria database"}, "values": {"electron_mass_mₑ": "over 50", "electron_masses_by_direction_mₑ": {"in the ab plane": "over 50", "along c": "over 50"}, "electron_density_of_states_mass_mₑ": 26, "effective_density_of_conduction_states_at_300_K_per_cm3": 3.4e+21, "distance_to_the_next_conduction_band_of_its_spin_eV": 0.0, "hole_mass_mₑ": 21, "hole_masses_by_direction_mₑ": {"in the ab plane": 17, "along c": 38}, "hole_density_of_states_mass_mₑ": 12, "effective_density_of_valence_states_at_300_K_per_cm3": 1e+21, "distance_to_the_next_valence_band_of_its_spin_eV": 0.0}, "ground_state": {"method": "r²SCAN", "program": "dft", "energy_above_hull_meV_per_atom": 74, "magnetic_order": "antiferromagnetic"}, "notes_on_the_results": {"notes": ["Electrons: 510 mₑ in the ab plane and 230 along c, with a harmonic mean of 360. Their density-of-states mass, with all bands and valleys, is 26.4 mₑ. At the edge's own wavevector, the next band of its spin lies 0.03 eV higher. Among the states within 0.1 eV of the edge, that vertical distance falls to zero.", "The magnetic cell is twice as large as the crystal's primitive cell. That folds the bands, so the next band can be the same one, brought from another wavevector.", "A check of the slopes at some points suggests that the interpolation makes the holes about 11% too heavy.", "The remaining notes are on the crystal's structure and ground state.", "The ground state's moments on plutonium are the spins alone, without the orbital moments that spin–orbit coupling brings. The real moments on plutonium, and their order, may be quite different, or they may vanish."], "on_the_method": {"known_error": "We have no test on magnets or on bands as narrow as its electrons' and holes', whose masses depend strongly on the functional, and whose real carriers often hop as small polarons."}}, "run_times": {"this_property": ["r²SCAN single point with band energies, 6 runs (36 atoms, 64 k-points, spin-polarised): from 11 min (bands at 177 k-points) to 15 min (bands at 160 k-points) on 16 vCPUs (Intel Xeon), summing to 78 min.", "BoltzTraP2, band interpolation and Boltzmann transport (36 atoms, 20 bands, 204 irreducible k-points): 5 s on 4 vCPUs (AMD EPYC).", "Together these used 21 vCPU-hours."]}}